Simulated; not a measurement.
{"formula": "AgCuCdGeSe4", "space_group": "I-4", "property": "quasiparticle band gap", "method": {"name": "G₀W₀ from HSE06 with the DFT code's correction for the incomplete basis, without phonons or spin–orbit coupling, but for the values that name the coupling", "program": "The DFT code, with the basis correction from", "known_error": "In our tests on 40 compounds of Cu, G₀W₀ from HSE06 with the basis correction and the self-energy's diagonal alone missed 27 measured band gaps by 0.2 eV on average (by 5% in the median) and by 0.9 at worst, and was too wide in 20 and too narrow in 7. It lay from 0.15 eV above to 0.96 eV above the 13 measured optical gaps, which excitons can lower, and differed from them by 14% in the median. Spin–orbit coupling was included in 1 of those tests."}, "notes": ["For the gap with spin–orbit coupling, each band edge is moved as the coupling moves it in r²SCAN."], "structure": {"cell": {"a": 5.863, "c": 11.303}, "sites": [["Ag", "2a", 0, 0, 0], ["Cu", "2b", 0, 0, 0.5], ["Cd", "2c", 0, 0.5, 0.25], ["Ge", "2d", 0, 0.5, 0.75], ["Se", "8g", 0.2134, 0.2544, 0.6222]], "relaxed_in": "r²SCAN+rVV10", "starting_structure": "a calculated one from the Open Quantum Materials Database"}, "values": {"band_gap_eV": 1.13, "gap_type": "direct", "valence_top_at": "Γ", "conduction_bottom_at": "Γ", "least_direct_gap_eV": 1.13, "numerical_error_eV": 0.25, "quasiparticle_weight_at_valence_top": 0.75, "quasiparticle_weight_at_conduction_bottom": 0.78, "gap_between_the_same_states_in_HSE06_eV": 0.82, "gap_between_the_same_states_with_bare_exchange_eV": 6.9, "band_gap_with_spin_orbit_eV": 1.08, "least_direct_gap_with_spin_orbit_eV": 1.08}, "ground_state": {"method": "r²SCAN+rVV10", "program": "dft", "energy_above_hull_meV_per_atom": 13, "band_gap_eV": 0.13, "magnetic_order": "none"}, "notes_on_the_results": {"notes": ["On 64 k-points, with the screening and the empty bands cut off at 100 eV, G₀W₀'s gap is an unconverged 0.81 eV between the final edge states. Extrapolating the mesh, from 32 and 64 points, changes that by +0.06 eV. The DFT code's own correction for the incomplete basis, taken from two further runs on that finer mesh, one without it and one with it and with the program's own choice of bands and screening cutoff, changes it by +0.27 eV. The numerical error is about ±0.25 eV, mostly from the basis. The basis's share of that error isn't measured for this crystal, but is taken as 40% of the correction, and at least 0.25 eV.", "The compact d levels of Ag and Cu converge very slowly with the basis in GW, so where they form a band edge, the gap rests on the DFT code's correction for that basis, and may be off by a few tenths of an eV.", "With the coupling, r²SCAN's least direct gap is 0.11 eV. Its bands are taken not to be inverted, since the states on the gap's two sides don't exchange their weights on the elements.", "As is usual, this G₀W₀ takes only the self-energy's diagonal, and linearises the quasiparticle equation. The weights Z are from the runs without the basis correction.", "The DFT code gives the quasiparticle levels and their correction for the basis, and our own scripts extrapolate them in k-points and interpolate them onto a denser mesh of k-points."]}, "run_times": {"this_property": ["G₀W₀@HSE06 quasiparticle energies with their ground state, 2 runs (8 atoms, 509 bands, 100 eV screening cutoff): 40 s (32 k-points) and 71 s (4×4×4 k-mesh) on 16 vCPUs (AMD EPYC).", "r²SCAN+rVV10 single point with band energies (8 atoms, 128 k-points, bands at 11 k-points): 12 s on 4 vCPUs (AMD EPYC).", "G₀W₀@HSE06 quasiparticle energies without the basis correction, with their ground state (8 atoms, 4×4×4 k-mesh, 509 bands, 100 eV screening cutoff): 7.5 min on 4 vCPUs (Intel Xeon).", "G₀W₀@HSE06 quasiparticle energies with the basis correction, with their ground state (8 atoms, 4×4×4 k-mesh, 334 bands, 100 eV screening cutoff): 8.3 min on 4 vCPUs (Intel Xeon).", "r²SCAN single point, 2 runs (8 atoms): 11 s (4×4×4 k-mesh) and 22 s (200 k-points) on 4 vCPUs (AMD EPYC).", "r²SCAN single point with band energies, 2 runs (8 atoms, 128 k-points): 16 s (bands at 3 k-points) and 35 s (bands at 97 k-points) on 4 vCPUs (AMD EPYC).", "r²SCAN+SOC single point with band energies, 2 runs (8 atoms, 75 k-points): 14 s (bands at 8 k-points) and 18 s (with a search for the band edges over many further k-points) on 16 vCPUs (AMD EPYC).", "r²SCAN single point with band energies (8 atoms, 75 k-points, bands at 8 k-points): 11 s on 4 vCPUs (AMD EPYC).", "Together these used 1.8 vCPU-hours."]}}